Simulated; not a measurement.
{"formula": "Ba8Cr3N8", "space_group": "C2/m", "property": "orbital make-up of the electronic states", "method": {"name": "r²SCAN, with Löwdin's projections of the states", "program": "our DFT code", "known_error": "In our tests on 61 crystals, our DFT code and VASP agreed within 0.05 eV on a centre and 1 point on a share nine times in ten, but another choice of orbitals often changes a share by 10 to 60% of itself, and typically moves a centre by 0.1 eV, or by 0.3 for an early metal's d and 0.7 for a metal's p."}, "notes": ["Our DFT code projects the states on free atoms' orbitals, made orthogonal by Löwdin's method, and our own script averages over energy, so counts and shares are approximate.", "A shell's centre is the mean energy of the middle 80% of its filled states, over all its element's atoms, and its marks are the means around their 10% and 90% points. Its count includes its share of the bonds, so a formally empty shell has one too.", "What a shell has below the lowest energy that is counted, as in the 2s bands of N, O and F, is left out, so its count can be short.", "Energies are from the valence-band top, and states are counted down to −12 eV, or −17 for Ba 5p. A shell may have gaps between its marks, so its centre is a mean and needn't be a level. Weight in a distant band can pull a mark far out, and the centre too.", "The shares of the highest filled and the lowest empty state are means over any states that are degenerate with them. Those within 0.3 eV can differ, since a flatter band nearby can outweigh that state.", "The rest of the states lies in shells that aren't named, such as most elements' outer s, or in no orbital, as between the atoms. Most metals' empty p shells aren't projected on, so their neighbours' counts and shares take in part of that weight.", "The empty d shell of Ba is projected on for the shares, and not for the counts.", "The d shell of Ba is wide enough to take in part of the neighbours' states, so its weight in the filled states can be too high.", "These states are calculated without spin–orbit coupling, which would split Ba 5p.", "The remaining notes are on the crystal's structure and ground state.", "r²SCAN can choose the wrong magnetic order, or give one to a crystal that really has none.", "r²SCAN puts the magnetic metals Cr, Fe and Co too low in energy beside many of their compounds, so this crystal's energy above the hull may be too high."], "caution": "The crystal's structure or ground state is in some doubt; see the notes after the results.", "structure": {"cell": {"a": 20.214, "b": 5.61, "c": 8, "beta": 106.86}, "sites": [["Ba", "4i", 0.0989, 0, 0.4446], ["Ba", "4i", 0.1675, 0, 0.9664], ["Ba", "4i", 0.2995, 0, 0.6988], ["Ba", "4i", 0.4687, 0, 0.2273], ["Cr", "2a", 0, 0, 0], ["Cr", "4i", 0.3132, 0, 0.2994], ["N", "4i", 0.023, 0, 0.8025], ["N", "4i", 0.233, 0, 0.3332], ["N", "4i", 0.3192, 0, 0.0918], ["N", "4i", 0.387, 0, 0.4745]], "relaxed_in": "r²SCAN", "starting_structure": "a guess, made by putting other elements into a known structure and scaling its cell"}, "values": {"filled_shells": {"Ba 5p": {"electrons_per_atom": 6.0, "centre_eV": -13.87, "lower_mark_eV": -15.1, "upper_mark_eV": -13.0}, "Cr 3d": {"electrons_per_atom": 4.6, "centre_eV": -3.12, "lower_mark_eV": -4.8, "upper_mark_eV": -1.3}, "N 2p": {"electrons_per_atom": 4.3, "centre_eV": -3.43, "lower_mark_eV": -4.6, "upper_mark_eV": -2.3}}, "shares_within_0.3_eV_of_the_valence_band_top_percent": {"Ba 5d": 63, "Cr 3d": 16, "N 2p": 6, "the rest": 15}, "shares_within_0.3_eV_of_the_conduction_band_bottom_percent": {"Ba 5d": 61, "Cr 3d": 18, "N 2p": 9, "the rest": 12}, "shares_of_the_highest_filled_state_percent": {"Ba 5d": 62, "Cr 3d": 12, "N 2p": 8, "the rest": 18}, "shares_of_the_lowest_empty_state_percent": {"Ba 5d": 67, "Cr 3d": 10, "N 2p": 7, "the rest": 17}}, "ground_state": {"method": "r²SCAN", "program": "our DFT code", "energy_above_hull_meV_per_atom": 83, "magnetic_order": "antiferromagnetic"}, "notes_on_the_results": {"notes": ["The highest energy at which Ba 5p holds most of the states is −12.62 eV, and the next band begins 0.10 eV above that.", "The remaining notes are on the crystal's structure and ground state.", "In its magnetic order, a distortion strains the crystal by up to 0.5% and shifts atoms by up to 0.03 Å, which is averaged out in the structure that is given.", "Calculated moments can open a gap as narrow as this crystal's in one that is really a metal, as r²SCAN's do in TaSe₂, though a real gap may also be wider."]}, "run_times": {"this_property": ["Our DFT code, r²SCAN single point with density of states, 2 runs (38 atoms, 48 k-points, 252-point k-mesh for the density of states, spin-polarised): 6.5 min each on 16 vCPUs (AMD EPYC).", "Of these, the runs added for the analysis of the shells (methods run: r²SCAN) used 1.7 vCPU-hours.", "Of these, the runs added for the analysis of the band edges (methods run: r²SCAN) used 1.7 vCPU-hours.", "A calculation may also rest on runs that weren't added for it."]}}